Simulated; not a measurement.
{"formula": "Au2InAlSe4", "space_group": "I-4", "property": "relaxed structure and formation energy", "method": {"name": "r²SCAN+rVV10", "program": "our DFT code"}, "notes": ["A learned potential took the relaxation's first steps, and DFT finished it. No distortion of lower symmetry was looked for, except any that an order of spins or orbitals brings, so the crystal may be unstable against one.", "The values with spin–orbit coupling rest on a further run, with no atom moved. All the others leave it out. In our tests on six compounds, our DFT code and VASP differed by 0.01 eV per atom on average in the coupling's effect on the formation energy.", "The hull is built from a list of measured and predicted phases of these elements, in the same method. Most of those were relaxed by a learned potential and then loosely by DFT, which in a few left the potential's cell as it was.", "In our tests the cohesive energies of 22 transition metals missed by 0.4 eV per atom on average, and a compound carries its elements' errors in proportion.", "A label such as Au1 counts that element's sites, in the structure's order.", "The formation energy is relative to fcc Au, fcc In, fcc Al and trigonal Se.", "Our list of phases has no other structure of this formula, so none was compared."], "caution": "Some of these results are doubtful; see the notes after them.", "structure": {"cell": {"a": 5.951, "c": 11.527}, "sites": [["Au", "2a", 0, 0, 0], ["Au", "2c", 0, 0.5, 0.25], ["In", "2b", 0, 0, 0.5], ["Al", "2d", 0, 0.5, 0.75], ["Se", "8g", 0.2346, 0.2637, 0.868]], "relaxed_in": "r²SCAN+rVV10", "before_relaxation": {"source": "a calculated one from the Alexandria database", "space_group": "I-4", "cell": {"a": 6.038, "c": 11.74}, "sites": [["Au", "2a", 0, 0, 0], ["Au", "2c", 0, 0.5, 0.25], ["In", "2b", 0, 0, 0.5], ["Al", "2d", 0, 0.5, 0.75], ["Se", "8g", 0.2341, 0.2627, 0.8677]]}}, "values": {"formation_energy_eV_per_atom": -0.43, "energy_above_hull_meV_per_atom": 121, "cohesive_energy_eV_per_atom": 3.53, "band_gap_eV": 0.0, "states_at_fermi_level_per_eV_per_atom": 0.003, "unenhanced_sommerfeld_coefficient_mJ_per_K2_per_mol_of_atoms": 0.006, "density_g_per_cm3": 6.93, "volume_Å3_per_atom": 25.52, "magnetic_order": "none", "formation_energy_with_spin_orbit_eV_per_atom": -0.418, "band_gap_with_spin_orbit_eV": 0.0, "states_at_fermi_level_with_spin_orbit_per_eV_per_atom": 0.004, "dimensions_of_bonding": 3, "is_polar": false, "nearest_neighbours_Å": {"Al–Se": 2.4, "Au–Se": 2.59, "In–Se": 2.61}, "neighbours": {"Au1": "4 Se at 2.59 Å [AuSe₄ tetrahedron]", "Au2": "4 Se at 2.61 Å [AuSe₄ tetrahedron, angles 106 to 117°]", "In": "4 Se at 2.61 Å [InSe₄ tetrahedron]", "Al": "4 Se at 2.40 Å [AlSe₄ tetrahedron]", "Se": "1 Al at 2.40 Å, 2 Au at 2.59 and 2.61 Å and 1 In at 2.61 Å"}, "lowest_mixture_of_other_formulas": [{"formula": "InAlSe3", "space_group": "P6_1", "share_of_atoms": 0.625, "formation_energy_eV_per_atom": -0.847, "structure_is_from": "the Materials Project"}, {"formula": "AuSe", "space_group": "C2/m", "share_of_atoms": 0.25, "formation_energy_eV_per_atom": -0.088, "structure_is_from": "the Materials Project"}, {"formula": "Au", "share_of_atoms": 0.125}], "energy_above_that_mixture_meV_per_atom": 121}, "notes_on_the_results": {"notes": ["The states at the Fermi level are averaged over about 0.1 eV. The mesh of k-points doesn't resolve so few, so they and the Sommerfeld coefficient are only rough.", "Through its 4 Se, each Au shares corners with 4 Au (Au–Se–Au 106°), 4 In and 4 Al. Through its 4 Se, In shares corners with 8 Au and 4 Al. Through its 4 Se, Al shares corners with 8 Au and 4 In.", "No lower state came from starting with parallel spins.", "Any gap is under 0.05 eV, as the valence and conduction bands touch or nearly do. They are at most 0.01 eV apart.", "With spin–orbit coupling any gap is at most 0.01 eV.", "Its bands, in r²SCAN+rVV10, touch or overlap only slightly, and that functional can close a real gap."], "on_the_method": {"known_error": "On compounds with a large volume per atom in our tests, it missed measured formation enthalpies by 0.06 eV per atom and volumes by 1.7% on average. Its competing phases and elements may have used any of our builds. Put on one zero, their energies agreed within 0.13 meV per atom in nine of ten, but about one magnetic run in fifty ended in another state."}}, "run_times": {"relaxation_and_ground_state": ["The learned potential PET-MAD, first guess at the structure, which DFT may not use (8 atoms): 12 s on 4 vCPUs (Intel Xeon).", "Our DFT code, r²SCAN+rVV10 single point, 5 runs (8 atoms): from 12 s (144 k-points, light settings) to 23 s (432 k-points) on 4 vCPUs (AMD EPYC), summing to 82 s.", "Our DFT code, r²SCAN+rVV10 relaxation (8 atoms, 200 k-points, 4 steps): 10 s on 16 vCPUs (AMD EPYC).", "Our DFT code, r²SCAN+rVV10 single point with band energies, 2 runs (8 atoms, 245 k-points): 17 s (bands at 150 k-points) and 36 s (bands at 543 k-points) on 16 vCPUs (AMD EPYC).", "Our DFT code, r²SCAN+rVV10 single point with band energies, 2 runs (8 atoms, 245 k-points): 20 s (bands at 15 k-points) and 21 s (bands at 13 k-points) on 4 vCPUs (AMD EPYC).", "Our DFT code, r²SCAN+rVV10 single point with density of states (8 atoms, 5×5×5 k-mesh, 10×10×10 k-mesh for the density of states): 16 s on 16 vCPUs (AMD EPYC).", "Our DFT code, r²SCAN+rVV10+SOC single point with density of states (8 atoms, 5×5×5 k-mesh, 10×10×10 k-mesh for the density of states): 90 s on 16 vCPUs (AMD EPYC).", "Our DFT code, r²SCAN+rVV10+SOC single point with band energies (8 atoms, 5×5×5 k-mesh, bands at 9 k-points): 12 s on 16 vCPUs (AMD EPYC).", "Together these used 57 vCPU-minutes."]}}